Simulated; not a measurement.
{"formula": "EuGeS3", "space_group": "P-1", "property": "surface energy and band edges", "of": {"face": "(1 0 0)", "termination": "half a plane of S, with half a plane of S at 1.01 Å, Ge at 1.72 Å, Eu at 1.85 Å, half a plane of S at 1.96 Å and S at 2.67 Å beneath it as cut"}, "method": {"name": "r²SCAN+rVV10 on a slab", "program": "dft"}, "notes": ["The cut isn't flat, but goes round some atoms.", "The cut breaks 10.9 Eu–S (2.93 to 3.20 Å) bonds per nm², for the two new faces together.", "The slab is bare and stoichiometric. A learned potential (PET-OMat) chose its cut and starting positions, from which r²SCAN+rVV10 relaxed it, with its middle held.", "The remaining notes are on the crystal's structure and ground state.", "r²SCAN can make the volume of a compound of divalent Eu 5% too small.", "r²SCAN puts europium's filled 4f states too high, so the real gap may be much wider than r²SCAN's.", "r²SCAN+rVV10 can choose the wrong magnetic order, or give one to a crystal that really has none."], "caution": "Some of these results are doubtful; see the notes after them.", "values": {"surface_energy_J_per_m2": null, "ionisation_energy_eV": null, "electron_affinity_eV": null}, "structure": {"cell": {"a": 8.329, "b": 8.383, "c": 11.667, "alpha": 69.24, "beta": 80.62, "gamma": 75.88}, "sites": [["Eu", "2i", 0.0727, 0.454, 0.3115], ["Eu", "2i", 0.2537, 0.2396, 0.0007], ["Eu", "2i", 0.3944, 0.7654, 0.3648], ["Ge", "2i", 0.0574, 0.0186, 0.6839], ["Ge", "2i", 0.2707, 0.7801, 0.9699], ["Ge", "2i", 0.411, 0.6602, 0.6954], ["S", "2i", 0.0467, 0.7162, 0.4275], ["S", "2i", 0.108, 0.5941, 0.039], ["S", "2i", 0.141, 0.0438, 0.8523], ["S", "2i", 0.1441, 0.1259, 0.2683], ["S", "2i", 0.2749, 0.451, 0.7356], ["S", "2i", 0.2925, 0.9268, 0.5782], ["S", "2i", 0.3752, 0.3905, 0.4315], ["S", "2i", 0.3814, 0.8452, 0.1003], ["S", "2i", 0.4996, 0.6835, 0.86]], "relaxed_in": "r²SCAN+rVV10", "starting_structure": "a calculated one from the Materials Project", "slab": {"atoms": 90, "thickness_A": 24.1, "surface_cell": {"a": 8.38, "b": 11.67, "gamma": 69.2}}}, "ground_state": {"method": "r²SCAN+rVV10", "program": "dft", "energy_above_hull_meV_per_atom": 6, "magnetic_order": "ferromagnetic", "kind_of_order_is_decided_in_this_method": false}, "notes_on_the_results": {"notes": ["More than 3.5 Å below the face, neighbouring atoms move 0.5 Å against each other as the slab relaxes, so it may no longer be a piece of this crystal. So its figures are unreliable, and none is given as a value.", "The remaining notes are on the crystal's structure and ground state.", "The magnetic order is undecided, since the lowest states are too close to rank with confidence.", "The gap depends on the order: in r²SCAN+rVV10 and on the same k-points, another state, with opposed spins and no net moment, has a gap that is 0.05 eV wider."], "on_the_method": {"known_error": "None applies, since it gives no value."}}, "run_times": {"this_property": ["The learned potential PET-OMat, first guess at the structure, which DFT may not use (30 atoms): 6 s on 4 vCPUs (AMD EPYC).", "The learned potential PET-OMat, screening and relaxations of candidate slabs, 3 runs (at most 96 atoms): from 79 s (1 face) to 8.2 min (15 faces) on 16 vCPUs, summing to 11 min.", "r²SCAN+rVV10 relaxation in a fixed cell, 6 runs (spin-polarised, cell with vacuum): from 87 s (30 atoms, 9 k-points, 5 steps) to 11 min (60 atoms, 20 k-points, 4 steps) on 16 vCPUs (Intel Xeon), summing to 34 min.", "r²SCAN+rVV10 single point, 9 runs (spin-polarised): from 40 s (30 atoms, 4 k-points, cell with vacuum) to 7.7 min (60 atoms, 35 k-points, cell with vacuum) on 16 vCPUs (Intel Xeon), summing to 29 min.", "r²SCAN+rVV10 single point with band energies, 4 runs (spin-polarised): from 23 s (30 atoms, 12 k-points, bands at 1 k-point) to 14 min (90 atoms, 12 k-points, bands at 17 k-points, cell with vacuum) on 16 vCPUs (Intel Xeon), summing to 21 min.", "HSE06 single point with band energies (30 atoms, 12 k-points, bands at 3 k-points, spin-polarised): 2.5 min on 32 vCPUs (Intel Xeon).", "HSE06 single point (30 atoms, 4 k-points, spin-polarised, cell with vacuum): 3.5 min on 16 vCPUs (Intel Xeon).", "Together these used 28 vCPU-hours.", "These runs were for 3 cuts of its faces together."]}}